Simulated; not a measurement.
{"formula": "Ti2Pt3Ga", "space_group": "P2/m", "property": "magnetic ground state among collinear orders", "method": {"name": "r²SCAN", "program": "dft", "known_error": "On metals with no moment on V to Ni or in an f shell in our tests, it told rightly whether a magnet has a net moment or is an antiferromagnet in 4 of 7, gave moments to 7 of 18 that have no magnetic order, and made weak magnets' moments several times too large. Its competing phases and elements may have used any of our builds. Put on one zero, their energies agreed within 0.13 meV per atom in nine of ten, but about one magnetic run in fifty ended in another state."}, "notes": ["The moments are spins alone, and a site's is that within a sphere whose radius is about 0.4 of its atom's shortest bond.", "The values with spin–orbit coupling rest on a further run, with no atom moved and the spins started along c. All the others leave it out.", "r²SCAN can give a metal moments that are too large, or that the real one lacks, and can choose the wrong order."], "caution": "Some of these results are doubtful; see the notes after them.", "values": {"magnetic_order": "antiferromagnetic", "kind_of_order_is_decided_in_this_method": true, "net_moment_μB_per_formula_unit": 0.0, "site_moments_μB": {"Ti": [0.66, -0.66]}, "with_spin_orbit": {"sizes_of_spin_moments_μB": {"Ti": 0.66}}, "without_it_on_the_same_k_points": {"sizes_of_spin_moments_μB": {"Ti": 0.67}}, "list_of_orders": [{"order": "the ground state's order (spins opposed in none of the Ti–Ti pairs at 2.68 Å, none at 2.83 Å, all at 3.61 Å and none at 4.85 Å)", "energy_meV_per_magnetic_atom": -9.6}, {"order": "spins opposed in none of the Ti–Ti pairs at 2.68 Å, none at 2.83 Å, all at 3.61 Å and all at 4.85 Å", "energy_meV_per_magnetic_atom": -9.5}, {"order": "spins opposed in none of the Ti–Ti pairs at 2.68 Å, none at 2.83 Å, none at 3.61 Å and all at 4.85 Å", "energy_meV_per_magnetic_atom": -3.3}, {"order": "parallel spins", "energy_meV_per_magnetic_atom": 0}, {"order": "spins opposed in all of the Ti–Ti pairs at 2.68 Å, none at 2.83 Å, none at 3.61 Å and none at 4.85 Å (0.4 μB on Ti)", "energy_meV_per_magnetic_atom": 83}]}, "structure": {"cell": {"a": 4.722, "b": 2.833, "c": 7.14, "beta": 107.5}, "sites": [["Ti", "2m", 0.2474, 0, 0.3506], ["Pt", "1b", 0, 0.5, 0], ["Pt", "2n", 0.2608, 0.5, 0.6824], ["Ga", "1d", 0.5, 0, 0]], "relaxed_in": "r²SCAN", "starting_structure": "a calculated one from the Alexandria database"}, "ground_state": {"method": "r²SCAN", "program": "dft", "energy_above_hull_meV_per_atom": 79}, "notes_on_the_results": {"notes": ["By their coarse meshes of k-points, the list's energies can be several meV off.", "Spins are parallel out to 2.83 Å, and opposed in all of the Ti–Ti pairs at 3.61 Å and in none at 3.90 Å. The spins form (1 0 −1) layers 0.9 to 3.5 Å apart, two up and two down.", "This is the lowest state found from 17 collinear starts. The list's distances and energies, per Ti, are from rougher runs with fewer k-points, on the structure relaxed from parallel spins. With the two compared states relaxed and with the full k-points, this state lies 12.2 meV per Ti below parallel spins. The list leaves out further states, from +22 up."]}}